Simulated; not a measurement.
{"formula": "PbCdO3", "space_group": "Pnma", "property": "Bader charges", "method": {"name": "r²SCAN, with Bader's analysis of the density", "program": "our DFT code", "known_error": "In our tests on over 100 crystals, our DFT code's and VASP's mean charges of an element differed by 0.01 e in the median, and by about 0.3 e at most, in perchlorates, where our DFT code's match a calculation with all the electrons."}, "notes": ["A Bader charge is not an oxidation state: in a salt it's usually smaller, and in an alloy it also counts how the atoms share the space.", "Our own script averages the atoms' charges, and gives any maximum of the density on a bond between two like atoms of a non-metal or metalloid to those atoms.", "The values leave out spin–orbit coupling.", "The remaining notes are on the crystal's structure and ground state.", "The gap of an oxide of Zn, Cd, In or tetravalent Sn in r²SCAN is often half the real one."], "caution": "The crystal's structure or ground state is in some doubt; see the notes after the results.", "values": {"mean_charges_e": {"Pb": 2.14, "Cd": 1.32, "O": -1.15}, "mean_basin_volumes_Å3": {"Pb": 13.6, "Cd": 14.6, "O": 12.9}}, "structure": {"cell": {"a": 5.763, "b": 8.224, "c": 5.644}, "sites": [["Pb", "4a", 0, 0, 0], ["Cd", "4c", 0.0494, 0.25, 0.4902], ["O", "4c", 0.4245, 0.25, 0.6274], ["O", "8d", 0.1881, 0.5698, 0.684]], "relaxed_in": "r²SCAN", "starting_structure": "a calculated one from the Materials Cloud three-dimensional crystals database, as copied in the data set Massive Atomic Diversity"}, "ground_state": {"method": "r²SCAN", "program": "our DFT code", "energy_above_hull_meV_per_atom": 26, "magnetic_order": "none"}, "notes_on_the_results": {"notes": ["The remaining notes are on the crystal's structure and ground state.", "The crystal lies 26 meV per atom above another structure of this formula, one built by analogy with a form of CdSnO₃, in space group R-3."]}, "run_times": {"this_property": ["Our DFT code, r²SCAN single point with Bader charges (20 atoms, 150 k-points): 29 s on 4 vCPUs (AMD EPYC)."]}}